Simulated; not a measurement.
{"formula": "C14H19N2O2", "space_group": "Cc", "property": "effective masses", "method": {"name": "r²SCAN+rVV10 without spin–orbit coupling or phonons, as the bare bands' conductivity masses, averaged over each edge's carriers at 300 K", "program": "The DFT code and BoltzTraP2 26.3.1"}, "notes": ["A carrier's mass is the harmonic mean over directions.", "The distance to the next band is the least at one k-point, among the states within 0.1 eV of the edge.", "A density-of-states mass is that of one band with both spins which would hold as many carriers.", "The moments are held in their order, which a real crystal may have lost at 300 K. Another order, even of nearly the same energy, can halve or double a heavy mass.", "Values are capped at 50 mₑ. A heavier mass is only rough, and the interpolation's noise can make it far too light.", "Coordinates of k are in the reciprocal axes of the conventional cell.", "The remaining notes are on the crystal's structure and ground state.", "r²SCAN+rVV10 can choose the wrong magnetic order, or give one to a crystal that really has none."], "caution": "Some of these results are doubtful; see the notes after them.", "values": {"electron_mass_mₑ": 23, "electron_masses_by_direction_mₑ": {"at 4° from c": 15, "along b": 22, "at 4° from the normal to the bc plane": 47}, "electron_density_of_states_mass_mₑ": 8.1, "effective_density_of_conduction_states_at_300_K_per_cm3": 5.8e+20, "conduction_bottom_at": "Γ", "distance_to_the_next_conduction_band_of_its_spin_eV": 0.0, "distance_to_the_conduction_bottom_of_the_other_spin_eV": 1.14, "hole_mass_mₑ": 34, "hole_masses_by_direction_mₑ": {"along c": 15, "along b": "over 50", "along a": "over 50"}, "hole_density_of_states_mass_mₑ": 10, "effective_density_of_valence_states_at_300_K_per_cm3": 8.4e+20, "valence_top_at": "zone-boundary point k = (0.5, 0.5, 0)", "distance_to_the_next_valence_band_of_its_spin_eV": 0.0, "distance_to_the_valence_top_of_the_other_spin_eV": 0.87}, "structure": {"cell": {"a": 13.946, "b": 8.459, "c": 10.971, "beta": 89.45}, "sites": [["C", "4a", 0, 0.0439, 0], ["C", "4a", 0.0069, 0.3261, 0.3606], ["C", "4a", 0.0486, 0.0552, 0.4008], ["C", "4a", 0.0799, 0.4205, 0.5583], ["C", "4a", 0.0962, 0.3391, 0.4357], ["C", "4a", 0.1019, 0.0501, 0.8095], ["C", "4a", 0.1801, 0.4145, 0.3663], ["C", "4a", 0.2791, 0.2653, 0.068], ["C", "4a", 0.339, 0.1852, 0.1637], ["C", "4a", 0.35, 0.2442, 0.7197], ["C", "4a", 0.3778, 0.0861, 0.7356], ["C", "4a", 0.4007, 0.3664, 0.7729], ["C", "4a", 0.4557, 0.0497, 0.8103], ["C", "4a", 0.4809, 0.3306, 0.8416], ["H", "4a", 0.0232, 0.3619, 0.6101], ["H", "4a", 0.0526, 0.1169, 0.0471], ["H", "4a", 0.0517, 0.1338, 0.7694], ["H", "4a", 0.0597, 0.4561, 0.0443], ["H", "4a", 0.1341, 0.0201, 0.2365], ["H", "4a", 0.1456, 0.417, 0.6116], ["H", "4a", 0.1588, 0.1149, 0.8556], ["H", "4a", 0.1674, 0.4589, 0.855], ["H", "4a", 0.1886, 0.3611, 0.2764], ["H", "4a", 0.2464, 0.3977, 0.4167], ["H", "4a", 0.2784, 0.3921, 0.0844], ["H", "4a", 0.2059, 0.2194, 0.0666], ["H", "4a", 0.2764, 0.0192, 0.6123], ["H", "4a", 0.289, 0.2686, 0.6618], ["H", "4a", 0.311, 0.2435, -0.0219], ["H", "4a", 0.3799, 0.4885, 0.7584], ["H", "4a", 0.4471, 0.3781, 0.4584], ["H", "4a", 0.4643, 0.4685, 0.0671], ["H", "4a", 0.4761, 0.0721, 0.3244], ["O", "4a", 0.1911, 0.1244, 0.513], ["O", "4a", 0.3958, 0.2584, 0.2275], ["N", "4a", 0.117, 0.1686, 0.4564], ["N", "4a", 0.3264, 0.0263, 0.1693]], "relaxed_in": "r²SCAN+rVV10", "starting_structure": "a measured one from the Crystallography Open Database"}, "ground_state": {"method": "r²SCAN+rVV10", "program": "dft", "energy_above_hull_meV_per_atom": 173, "magnetic_order": "ferromagnetic", "kind_of_order_is_decided_in_this_method": false}, "notes_on_the_results": {"notes": ["Holes, whose edge lies at the zone-boundary point k = (0.5, 0.5, 0): 15.3 mₑ along c, 52 along b and 260 along a, with a harmonic mean of 33.9. Their density-of-states mass, that of one band with both spins which would hold as many carriers as all their valleys do, is 10.4 mₑ. At the edge's own wavevector, the next band of its spin lies 0.07 eV lower. Among the states within 0.1 eV of the edge, that vertical distance falls to zero. The other spin's edge lies about 0.87 eV lower.", "HSE06 puts the valence top near k = (0, 0.58, 0), so the holes' masses may differ from these.", "The gap of these bands, 2.05 eV, is well under HSE06's, 3.43, so their edges may be other states than the real ones, or have other shapes.", "The remaining notes are on the crystal's structure and ground state.", "Its volume ends 8% smaller than in the measured structure from which it began. The calculation leaves out thermal and zero-point expansion.", "The magnetic order is undecided, since the lowest states are too close to rank with confidence.", "The gap depends on the order: in r²SCAN+rVV10 and on the same k-points, another state, with opposed spins and no net moment, has a gap that is 0.06 eV wider.", "Where a spin is spread over several atoms, as here, the gap in r²SCAN+rVV10 was typically about half of HSE06's in our tests."], "on_the_method": {"known_error": "We have no test on magnets or on crystals of molecules or on bands as narrow as its electrons' and holes', whose masses depend strongly on the functional, and whose real carriers often hop as small polarons."}}, "run_times": {"this_property": ["r²SCAN+rVV10 single point with band energies, 5 runs (74 atoms, 60 k-points, spin-polarised): from 50 s (bands at 2 k-points) to 6.8 min (bands at 320 k-points) on 16 vCPUs, summing to 17 min.", "BoltzTraP2, band interpolation and Boltzmann transport (74 atoms, 4 bands, 97 irreducible k-points): 3 s on 4 vCPUs (Intel Xeon).", "Together these used 4.6 vCPU-hours."]}}